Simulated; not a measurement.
{"formula": "Na2YPaSe4", "space_group": "P2/m", "property": "altermagnetism and spin splitting", "method": {"name": "r²SCAN+rVV10", "program": "dft", "known_error": "Its classing of a given order agreed with a second analysis for all 137 antiferromagnets in our tests, so it is as sure as the calculated order and structure."}, "notes": ["These values belong to the calculated collinear order, which may well not be the real one, and another order would have others.", "The values leave out spin–orbit coupling.", "The remaining notes are on the crystal's structure and ground state.", "Few compounds of Pa have been made, so a missing competing phase is likelier than usual.", "A partly filled 5f shell has several states in r²SCAN, and a calculation can end in one that is up to 0.1 eV per atom above the lowest, with another gap and another ranking of the magnetic orders.", "The moments on protactinium are the spins alone, without the orbital moment, which opposes the spin and is usually as large or larger. The real moments on protactinium, and their order, may be quite different, or they may vanish.", "r²SCAN puts the filled 5f levels of protactinium too high and the empty ones too low, which can close a gap.", "r²SCAN+rVV10 can give a metal moments that are too large, or that the real one lacks, and can choose the wrong order."], "structure": {"cell": {"a": 7.182, "b": 4.077, "c": 7.338, "beta": 108.64}, "sites": [["Na", "1a", 0, 0, 0], ["Na", "1e", 0.5, 0.5, 0], ["Y", "1f", 0, 0.5, 0.5], ["Pa", "1g", 0.5, 0, 0.5], ["Se", "2m", 0.2426, 0, 0.7362], ["Se", "2n", 0.248, 0.5, 0.2593]], "relaxed_in": "r²SCAN+rVV10", "starting_structure": "a calculated one from the Alexandria database"}, "values": {"is_altermagnet": false, "largest_spin_moment_within_a_sphere_μB": 1.33}, "ground_state": {"method": "r²SCAN+rVV10", "program": "dft", "energy_above_hull_meV_per_atom": 34, "magnetic_order": "antiferromagnetic"}, "notes_on_the_results": {"notes": ["In the calculated order, spins are parallel out to 7.18 Å, and opposed in half of the Pa–Pa pairs at 7.34 Å and in none at 8.15 Å. The real crystal's pattern can be another.", "It isn't an altermagnet, since a translation takes one spin's atoms to the other's, which makes the two spins' bands the same at every k-point. None of the orders that were searched is one.", "The remaining notes are on the crystal's structure and ground state.", "Spin–orbit coupling takes the ground state's density of states at the Fermi level from 0.25 to 0.32 per eV per atom."]}}